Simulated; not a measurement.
{"material": "amorphous Mg₀.₅Si₀.₅O₀.₉₁N₀.₃₉ on GaN", "family": "amorphous insulators on GaN and silicon carbide", "design": {"channel": "GaN", "host": "Mg", "guest": "Si", "share": 0.5, "nitrogen": 0.3}, "what": "one periodic stack of amorphous Mg₀.₅Si₀.₅O₀.₉₁N₀.₃₉ and GaN(0001), with two interfaces", "formula": "Ga120Mg30H18N146O60Si30", "method": "Quenched from the melt with the learned potential PET-MAD, and partly relaxed in r²SCAN with the channel's inner planes held. The barriers use this stack's line-up, HSE06 edges for the channel, and dielectric-dependent PBE0 edges for the vibrating glass. The channel is two mirrored halves, whose backs are capped with hydrogen and face each other across a gap.", "check_against_measurements": {"summary": "Barriers for holes were compared with 18 photoemission values from three groups, mostly of simple oxides on GaN. A change of insulator within one group's values was 0.63 eV off, against 1.03 eV for predicting no change, but among the metal oxides alone it was hardly better than predicting no change. Barriers for electrons failed the same check (1.6 eV off, no better than no change), and oxynitrides, the interface's own dipole and the other properties are unchecked.", "properties": {"barrier for holes": {"bar": "missed, with an error in a change of 0.63 eV, where 0.5 was allowed and predicting no change gives 1.03", "least_change_taken_as_resolved": "0.65 eV"}}, "failed": {"barrier for electrons": "an error in a change of 1.63 eV, against a bar of 0.50 and 1.60 for predicting no change"}}, "known_limit": "Against 12 measured cases on GaN and SiC, ten of this method's conduction edges were within about 0.8 eV, as often high as low. MgO's was about 3 eV too low, and that of an oxide of Al and Ti 1.5 eV too high. So a change in the barrier for electrons between insulators was no better than predicting none.", "caveats": ["By our own rule, a cell is partly crystallised if its cations' strongest Bragg peak is over half a perfect crystal's. Glassy ones have 0.15 to 0.4 of it, and some lie between.", "The hybrid's gaps of these glasses can miss those of real films by about 2 eV either way. Silica's is 9.9 eV against a measured 8.9 (Afanas'ev and Stesmans, 2000), and MgO's barriers on GaN are 2.3 eV for holes and 0.1 for electrons, against a measured 1.2 and 2.8 (Supardan and colleagues, 2019)."], "why_null": "On GaN, this method put the conduction edge about 3 eV too low for MgO, and 1.5 eV too high for an oxide of Al and Ti, so it gives no barrier for electrons for insulators like those.", "against_photoemission": "This very pair wasn't compared. In the check's MgO on GaN, the insulator's conduction edge over the channel's valence edge is 2.91 eV below one group's measured value, and the barrier for holes is 1.12 eV above one group's measured value. In the check's SiO₂ on GaN, the barrier for holes is within 0.1 eV of the median of 2 series of measurements (whose values span 1.2 eV). Nitrogen moves the valence edge, and this design may miss by another amount.", "quench_ps": 13.8, "partly_crystallised": false, "strongest_bragg_peak_of_the_cations": 0.215, "barriers_ev": {"electrons": null, "holes": 0.228}, "r2scan_gap_at_one_k_point_ev": 1.031, "largest_force_left_ev_angstrom": 0.058, "structure_from_learned_potential": {"lattice_angstrom": [[9.567, 5.524, 0.0], [-9.567, 5.524, 0.0], [0.0, 0.0, 47.587]], "sites_fractional": [["Ga", 0.0031, 0.5083, 0.5889], ["Ga", 0.1671, 0.8475, 0.5888], ["Ga", 0.9985, 0.0049, 0.5902], ["Ga", 0.1723, 0.3512, 0.5937], ["Ga", 0.341, 0.6819, 0.5865], ["Ga", 0.344, 0.1803, 0.5938], ["Ga", 0.5024, 0.5087, 0.5865], ["Ga", 0.6684, 0.8374, 0.5879], ["Ga", 0.5106, 0.0163, 0.5921], ["Ga", 0.6748, 0.3442, 0.588], ["Ga", 0.839, 0.6736, 0.5892], ["Ga", 0.8365, 0.1731, 0.5902], ["N", 0.1688, 0.6798, 0.5765], ["N", 0.3405, 0.0112, 0.5785], ["N", 0.1724, 0.1775, 0.5807], ["N", 0.3343, 0.5088, 0.5746], ["N", 0.5079, 0.851, 0.5756], ["N", 0.5038, 0.3399, 0.5765], ["N", 0.6724, 0.6733, 0.575], ["N", 0.8347, 0.0052, 0.5759], ["N", 0.6708, 0.1751, 0.5761], ["N", 0.8382, 0.506, 0.5749], ["N", 0.0046, 0.8449, 0.5747], ["N", 0.0039, 0.3404, 0.5765], ["Ga", 0.1663, 0.6681, 0.5349], ["Ga", 0.3351, 0.002, 0.536], ["Ga", 0.1679, 0.1688, 0.537], ["Ga", 0.3321, 0.4997, 0.5345], ["Ga", 0.5015, 0.8365, 0.5347], ["Ga", 0.4999, 0.3332, 0.5351], ["Ga", 0.668, 0.6677, 0.5344], ["Ga", 0.8339, 0.0008, 0.535], ["Ga", 0.6673, 0.1669, 0.5352], ["Ga", 0.8341, 0.5007, 0.5345], ["Ga", 0.0004, 0.8347, 0.5345], ["Ga", 0.0009, 0.3338, 0.5356], ["N", 0.0, 0.5, 0.5216], ["N", 0.1667, 0.8333, 0.5216], ["N", 0.0, 0.0, 0.5216], ["N", 0.1667, 0.3333, 0.5216], ["N", 0.3333, 0.6667, 0.5216], ["N", 0.3333, 0.1667, 0.5216], ["N", 0.5, 0.5, 0.5216], ["N", 0.6667, 0.8333, 0.5216], ["N", 0.5, 0.0, 0.5216], ["N", 0.6667, 0.3333, 0.5216], ["N", 0.8333, 0.6667, 0.5216], ["N", 0.8333, 0.1667, 0.5216], ["Ga", 0.0, 0.5, 0.4805], ["Ga", 0.1667, 0.8333, 0.4805], ["Ga", 0.0, 0.0, 0.4805], ["Ga", 0.1667, 0.3333, 0.4805], ["Ga", 0.3333, 0.6667, 0.4805], ["Ga", 0.3333, 0.1667, 0.4805], ["Ga", 0.5, 0.5, 0.4805], ["Ga", 0.6667, 0.8333, 0.4805], ["Ga", 0.5, 0.0, 0.4805], ["Ga", 0.6667, 0.3333, 0.4805], ["Ga", 0.8333, 0.6667, 0.4805], ["Ga", 0.8333, 0.1667, 0.4805], ["N", 0.1667, 0.6667, 0.467], ["N", 0.3333, 1.0, 0.467], ["N", 0.1667, 0.1667, 0.467], ["N", 0.3333, 0.5, 0.467], ["N", 0.5, 0.8333, 0.467], ["N", 0.5, 0.3333, 0.467], ["N", 0.6667, 0.6667, 0.467], ["N", 0.8333, 1.0, 0.467], ["N", 0.6667, 0.1667, 0.467], ["N", 0.8333, 0.5, 0.467], ["N", 0.0, 0.8333, 0.467], ["N", 1.0, 0.3333, 0.467], ["Ga", 0.1667, 0.6667, 0.4259], ["Ga", 0.3333, 1.0, 0.4259], ["Ga", 0.1667, 0.1667, 0.4259], ["Ga", 0.3333, 0.5, 0.4259], ["Ga", 0.5, 0.8333, 0.4259], ["Ga", 0.5, 0.3333, 0.4259], ["Ga", 0.6667, 0.6667, 0.4259], ["Ga", 0.8333, 1.0, 0.4259], ["Ga", 0.6667, 0.1667, 0.4259], ["Ga", 0.8333, 0.5, 0.4259], ["Ga", 0.0, 0.8333, 0.4259], ["Ga", 1.0, 0.3333, 0.4259], ["N", 0.0, 0.5, 0.4124], ["N", 0.1667, 0.8333, 0.4124], ["N", 0.0, 0.0, 0.4124], ["N", 0.1667, 0.3333, 0.4124], ["N", 0.3333, 0.6667, 0.4124], ["N", 0.3333, 0.1667, 0.4124], ["N", 0.5, 0.5, 0.4124], ["N", 0.6667, 0.8333, 0.4124], ["N", 0.5, 0.0, 0.4124], ["N", 0.6667, 0.3333, 0.4124], ["N", 0.8333, 0.6667, 0.4124], ["N", 0.8333, 0.1667, 0.4124], ["Ga", 0.0, 0.5, 0.3713], ["Ga", 0.1667, 0.8333, 0.3713], ["Ga", 0.0, 0.0, 0.3713], ["Ga", 0.1667, 0.3333, 0.3713], ["Ga", 0.3333, 0.6667, 0.3713], ["Ga", 0.3333, 0.1667, 0.3713], ["Ga", 0.5, 0.5, 0.3713], ["Ga", 0.6667, 0.8333, 0.3713], ["Ga", 0.5, 0.0, 0.3713], ["Ga", 0.6667, 0.3333, 0.3713], ["Ga", 0.8333, 0.6667, 0.3713], ["Ga", 0.8333, 0.1667, 0.3713], ["N", 0.1667, 0.6667, 0.3578], ["N", 0.3333, 1.0, 0.3578], ["N", 0.1667, 0.1667, 0.3578], ["N", 0.3333, 0.5, 0.3578], ["N", 0.5, 0.8333, 0.3578], ["N", 0.5, 0.3333, 0.3578], ["N", 0.6667, 0.6667, 0.3578], ["N", 0.8333, 1.0, 0.3578], ["N", 0.6667, 0.1667, 0.3578], ["N", 0.8333, 0.5, 0.3578], ["N", 0.0, 0.8333, 0.3578], ["N", 1.0, 0.3333, 0.3578], ["H", 0.3333, 1.0, 0.3364], ["H", 0.1667, 0.1667, 0.3364], ["H", 0.3333, 0.5, 0.3364], ["H", 0.5, 0.8333, 0.3364], ["H", 0.6667, 0.6667, 0.3364], ["H", 0.6667, 0.1667, 0.3364], ["H", 0.8333, 0.5, 0.3364], ["H", 0.0, 0.8333, 0.3364], ["H", 1.0, 0.3333, 0.3364], ["Ga", 0.9928, 0.4888, 0.0009], ["Ga", 0.1675, 0.8385, 0.0023], ["Ga", 0.9962, 0.9939, 0.0034], ["Ga", 0.165, 0.3266, 0.0013], ["Ga", 0.3335, 0.6639, 0.0029], ["Ga", 0.3341, 0.1653, 0.0032], ["Ga", 0.4995, 0.4971, 0.0026], ["Ga", 0.6646, 0.8233, 0.9952], ["Ga", 0.5023, 0.9989, 0.0009], ["Ga", 0.6665, 0.328, 0.9998], ["Ga", 0.8426, 0.6621, 0.9996], ["Ga", 0.8242, 0.1517, 0.9966], ["N", 0.1627, 0.6638, 0.0119], ["N", 0.3355, 0.9996, 0.0149], ["N", 0.1647, 0.1621, 0.0145], ["N", 0.3301, 0.495, 0.0146], ["N", 0.503, 0.8295, 0.013], ["N", 0.5019, 0.333, 0.0145], ["N", 0.6715, 0.6627, 0.0116], ["N", 0.8257, 0.9877, 0.0131], ["N", 0.6677, 0.1631, 0.0141], ["N", 0.8322, 0.4945, 0.0141], ["N", 0.9998, 0.8297, 0.0155], ["N", 0.9971, 0.3242, 0.0124], ["Ga", 0.1656, 0.6661, 0.0546], ["Ga", 0.3344, 0.0001, 0.0555], ["Ga", 0.1664, 0.1662, 0.0555], ["Ga", 0.3327, 0.4989, 0.0555], ["Ga", 0.5023, 0.834, 0.0543], ["Ga", 0.5015, 0.3337, 0.0553], ["Ga", 0.6685, 0.6681, 0.0538], ["Ga", 0.8308, 0.9984, 0.054], ["Ga", 0.6676, 0.1666, 0.0544], ["Ga", 0.8326, 0.4993, 0.0548], ["Ga", 0.9996, 0.8326, 0.0557], ["Ga", 0.9986, 0.3309, 0.0541], ["N", 0.0, 0.5, 0.068], ["N", 0.1667, 0.8333, 0.068], ["N", 0.0, 0.0, 0.068], ["N", 0.1667, 0.3333, 0.068], ["N", 0.3333, 0.6667, 0.068], ["N", 0.3333, 0.1667, 0.068], ["N", 0.5, 0.5, 0.068], ["N", 0.6667, 0.8333, 0.068], ["N", 0.5, 0.0, 0.068], ["N", 0.6667, 0.3333, 0.068], ["N", 0.8333, 0.6667, 0.068], ["N", 0.8333, 0.1667, 0.068], ["Ga", 0.0, 0.5, 0.1092], ["Ga", 0.1667, 0.8333, 0.1092], ["Ga", 0.0, 0.0, 0.1092], ["Ga", 0.1667, 0.3333, 0.1092], ["Ga", 0.3333, 0.6667, 0.1092], ["Ga", 0.3333, 0.1667, 0.1092], ["Ga", 0.5, 0.5, 0.1092], ["Ga", 0.6667, 0.8333, 0.1092], ["Ga", 0.5, 0.0, 0.1092], ["Ga", 0.6667, 0.3333, 0.1092], ["Ga", 0.8333, 0.6667, 0.1092], ["Ga", 0.8333, 0.1667, 0.1092], ["N", 0.1667, 0.6667, 0.1226], ["N", 0.3333, 1.0, 0.1226], ["N", 0.1667, 0.1667, 0.1226], ["N", 0.3333, 0.5, 0.1226], ["N", 0.5, 0.8333, 0.1226], ["N", 0.5, 0.3333, 0.1226], ["N", 0.6667, 0.6667, 0.1226], ["N", 0.8333, 1.0, 0.1226], ["N", 0.6667, 0.1667, 0.1226], ["N", 0.8333, 0.5, 0.1226], ["N", 0.0, 0.8333, 0.1226], ["N", 1.0, 0.3333, 0.1226], ["Ga", 0.1667, 0.6667, 0.1637], ["Ga", 0.3333, 1.0, 0.1637], ["Ga", 0.1667, 0.1667, 0.1637], ["Ga", 0.3333, 0.5, 0.1637], ["Ga", 0.5, 0.8333, 0.1637], ["Ga", 0.5, 0.3333, 0.1637], ["Ga", 0.6667, 0.6667, 0.1637], ["Ga", 0.8333, 1.0, 0.1637], ["Ga", 0.6667, 0.1667, 0.1637], ["Ga", 0.8333, 0.5, 0.1637], ["Ga", 0.0, 0.8333, 0.1637], ["Ga", 1.0, 0.3333, 0.1637], ["N", 0.0, 0.5, 0.1772], ["N", 0.1667, 0.8333, 0.1772], ["N", 0.0, 0.0, 0.1772], ["N", 0.1667, 0.3333, 0.1772], ["N", 0.3333, 0.6667, 0.1772], ["N", 0.3333, 0.1667, 0.1772], ["N", 0.5, 0.5, 0.1772], ["N", 0.6667, 0.8333, 0.1772], ["N", 0.5, 0.0, 0.1772], ["N", 0.6667, 0.3333, 0.1772], ["N", 0.8333, 0.6667, 0.1772], ["N", 0.8333, 0.1667, 0.1772], ["Ga", 0.0, 0.5, 0.2183], ["Ga", 0.1667, 0.8333, 0.2183], ["Ga", 0.0, 0.0, 0.2183], ["Ga", 0.1667, 0.3333, 0.2183], ["Ga", 0.3333, 0.6667, 0.2183], ["Ga", 0.3333, 0.1667, 0.2183], ["Ga", 0.5, 0.5, 0.2183], ["Ga", 0.6667, 0.8333, 0.2183], ["Ga", 0.5, 0.0, 0.2183], ["Ga", 0.6667, 0.3333, 0.2183], ["Ga", 0.8333, 0.6667, 0.2183], ["Ga", 0.8333, 0.1667, 0.2183], ["N", 0.1667, 0.6667, 0.2318], ["N", 0.3333, 1.0, 0.2318], ["N", 0.1667, 0.1667, 0.2318], ["N", 0.3333, 0.5, 0.2318], ["N", 0.5, 0.8333, 0.2318], ["N", 0.5, 0.3333, 0.2318], ["N", 0.6667, 0.6667, 0.2318], ["N", 0.8333, 1.0, 0.2318], ["N", 0.6667, 0.1667, 0.2318], ["N", 0.8333, 0.5, 0.2318], ["N", 0.0, 0.8333, 0.2318], ["N", 1.0, 0.3333, 0.2318], ["H", 0.3333, 1.0, 0.2532], ["H", 0.1667, 0.1667, 0.2532], ["H", 0.3333, 0.5, 0.2532], ["H", 0.5, 0.8333, 0.2532], ["H", 0.6667, 0.6667, 0.2532], ["H", 0.6667, 0.1667, 0.2532], ["H", 0.8333, 0.5, 0.2532], ["H", 0.0, 0.8333, 0.2532], ["H", 1.0, 0.3333, 0.2532], ["Mg", 0.7923, 0.2743, 0.9405], ["N", 0.9764, 0.1001, 0.8993], ["O", 0.3354, 0.6555, 0.963], ["O", 0.6335, 0.8112, 0.6273], ["Si", 0.2712, 0.4775, 0.7884], ["Mg", 0.4125, 0.8779, 0.6592], ["O", 0.1528, 0.3856, 0.9065], ["N", 0.8068, 0.0019, 0.8215], ["Mg", 0.0132, 0.6942, 0.8917], ["O", 0.9668, 0.4589, 0.9606], ["Mg", 0.8458, 0.7872, 0.827], ["O", 0.2935, 0.843, 0.7683], ["Mg", 0.4974, 0.1689, 0.9451], ["O", 0.3292, 0.4009, 0.8666], ["O", 0.9521, 0.1402, 0.6729], ["O", 0.6075, 0.3468, 0.8621], ["Si", 0.943, 0.032, 0.8001], ["O", 0.5439, 0.6878, 0.7231], ["O", 0.0436, 0.1046, 0.7174], ["N", 0.9728, 0.8449, 0.9155], ["Mg", 0.1426, 0.132, 0.7518], ["Si", 0.3342, 0.3249, 0.9491], ["Mg", 0.3673, 0.4945, 0.7091], ["Mg", 0.1574, 0.4995, 0.9394], ["Si", 0.5733, 0.7633, 0.6907], ["O", 0.2215, 0.3323, 0.6874], ["Si", 0.0443, 0.3183, 0.7718], ["N", 0.1933, 0.0356, 0.8817], ["O", 0.6064, 0.1697, 0.912], ["O", 0.3685, 0.4506, 0.8092], ["O", 0.6642, 0.3196, 0.9619], ["O", 0.4291, 0.89, 0.9135], ["O", 0.8652, 0.4791, 0.849], ["N", 0.1304, 0.9265, 0.7428], ["O", 0.4897, 0.5261, 0.6246], ["Si", 0.8275, 0.7403, 0.6928], ["O", 0.988, 0.4007, 0.7535], ["O", 0.48, 0.9912, 0.9627], ["Mg", 0.7673, 0.7099, 0.9326], ["O", 0.3059, 0.9634, 0.6748], ["Si", 0.2883, 0.983, 0.7605], ["O", 0.1791, 0.8898, 0.9631], ["N", 0.3533, 0.6935, 0.6263], ["N", 0.1036, 0.4009, 0.8038], ["N", 0.6776, 0.8903, 0.7603], ["Si", 0.0066, 0.2637, 0.8908], ["Mg", 0.8103, 0.0015, 0.8656], ["N", 0.6274, 0.7719, 0.9536], ["N", 0.9393, 0.8842, 0.7888], ["Si", 0.6657, 0.7401, 0.748], ["Si", 0.1018, 0.1735, 0.687], ["Si", 0.2274, 0.0827, 0.817], ["O", 0.3623, 0.205, 0.8321], ["O", 0.2257, 0.5452, 0.7193], ["N", 0.8112, 0.1209, 0.9583], ["O", 0.7088, 0.5916, 0.8315], ["O", 0.7215, 0.144, 0.7808], ["Si", 0.4914, 0.6657, 0.6377], ["O", 0.847, 0.527, 0.9142], ["Si", 0.5542, 0.2186, 0.6448], ["Si", 0.2613, 0.0453, 0.6527], ["N", 0.6413, 0.5977, 0.767], ["Mg", 0.3792, 0.2388, 0.8748], ["N", 0.9816, 0.807, 0.6765], ["N", 0.9517, 0.1356, 0.7716], ["O", 0.164, 0.092, 0.6689], ["Si", 0.766, 0.5755, 0.7498], ["O", 0.7876, 0.1386, 0.7282], ["Si", 0.4624, 0.6395, 0.9459], ["Mg", 0.9747, 0.1152, 0.9424], ["Mg", 0.8594, 0.3438, 0.7221], ["O", 0.1886, 0.7765, 0.8713], ["O", 0.0946, 0.6712, 0.716], ["Mg", 0.2915, 0.7136, 0.8955], ["O", 0.2029, 0.6336, 0.6688], ["N", 0.7497, 0.8363, 0.685], ["O", 0.6393, 0.3578, 0.807], ["Mg", 0.3544, 0.389, 0.6549], ["Si", 0.0242, 0.9761, 0.8891], ["N", 0.3927, 0.5985, 0.9132], ["Si", 0.9737, 0.8188, 0.7591], ["Si", 0.9615, 0.5827, 0.9405], ["N", 0.183, 0.3968, 0.6332], ["O", 0.8312, 0.1543, 0.6278], ["O", 0.61, 0.2823, 0.6777], ["O", 0.44, 0.1049, 0.751], ["Si", 0.3233, 0.4339, 0.899], ["O", 0.1571, 0.9147, 0.6297], ["N", 0.7128, 0.4154, 0.7329], ["O", 0.0986, 0.1213, 0.8185], ["Si", 0.9797, 0.8281, 0.6413], ["Mg", 0.7601, 0.3551, 0.8865], ["Mg", 0.633, 0.9635, 0.9387], ["O", 0.8935, 0.3027, 0.9035], ["O", 0.4766, 0.3975, 0.7033], ["Si", 0.5313, 0.0228, 0.8921], ["Mg", 0.9764, 0.2999, 0.6507], ["Mg", 0.1427, 0.8573, 0.7024], ["O", 0.3543, 0.2044, 0.9645], ["O", 0.9984, 0.9756, 0.9641], ["Mg", 0.5566, 0.4957, 0.8023], ["N", 0.4323, 0.0371, 0.8672], ["O", 0.6572, 0.9883, 0.8879], ["Mg", 0.1978, 0.3273, 0.8354], ["Mg", 0.532, 0.1684, 0.8346], ["O", 0.1825, 0.3137, 0.9605], ["O", 0.971, 0.4248, 0.6871], ["N", 0.8831, 0.6752, 0.6261], ["O", 0.7388, 0.2004, 0.8349], ["Si", 0.7129, 0.4484, 0.837], ["N", 0.9076, 0.6852, 0.9608], ["Si", 0.1949, 0.5558, 0.6386], ["O", 0.3334, 0.6319, 0.7763], ["N", 0.3689, 0.327, 0.9157], ["O", 0.1982, 0.9357, 0.8304], ["Mg", 0.8493, 0.5179, 0.6505], ["O", 0.5266, 0.0612, 0.6338], ["N", 0.4662, 0.6205, 0.6716], ["O", 0.7435, 0.5618, 0.6852], ["N", 0.826, 0.7453, 0.7314], ["O", 0.6848, 0.3471, 0.6278], ["O", 0.0294, 0.5147, 0.6287], ["N", 0.3882, 0.1979, 0.6363], ["O", 0.2538, 0.0827, 0.7835], ["Mg", 0.8033, 0.9792, 0.6465], ["Mg", 0.4619, 0.8379, 0.7809], ["O", 0.5454, 0.8912, 0.6865], ["Si", 0.0285, 0.8577, 0.9493], ["O", 0.9218, 0.6492, 0.7662], ["Mg", 0.8415, 0.0275, 0.7049], ["Mg", 0.1823, 0.6422, 0.7513], ["Mg", 0.9412, 0.3651, 0.832], ["Si", 0.1213, 0.5617, 0.6981], ["Si", 0.2545, 0.9436, 0.8637], ["Si", 0.7768, 0.0657, 0.7582], ["Si", 0.6234, 0.408, 0.7006], ["Mg", 0.304, 0.8302, 0.946], ["O", 0.9061, 0.8837, 0.8641], ["O", 0.2085, 0.3511, 0.7621], ["O", 0.947, 0.9492, 0.6281], ["N", 0.1246, 0.6611, 0.926], ["O", 0.0268, 0.2926, 0.8577], ["O", 0.4523, 0.49, 0.9622], ["Mg", 0.6128, 0.2515, 0.766], ["O", 0.5328, 0.9691, 0.8132], ["Si", 0.6995, 0.069, 0.814]]}, "structure_after_r2scan": {"lattice_angstrom": [[9.567, 5.524, 0.0], [-9.567, 5.524, 0.0], [0.0, 0.0, 47.587]], "sites_fractional": [["Ga", 0.0014, 0.5059, 0.5887], ["Ga", 0.1651, 0.8446, 0.5889], ["Ga", 0.9959, 0.001, 0.5902], ["Ga", 0.1702, 0.348, 0.5937], ["Ga", 0.3385, 0.6786, 0.5866], ["Ga", 0.3418, 0.1764, 0.5936], ["Ga", 0.5002, 0.5054, 0.5865], ["Ga", 0.6661, 0.8342, 0.5881], ["Ga", 0.5083, 0.012, 0.592], ["Ga", 0.6727, 0.3409, 0.5879], ["Ga", 0.8371, 0.67, 0.589], ["Ga", 0.8345, 0.17, 0.59], ["N", 0.1672, 0.6773, 0.5763], ["N", 0.3387, 0.0082, 0.5783], ["N", 0.1702, 0.174, 0.5805], ["N", 0.3328, 0.5063, 0.5745], ["N", 0.5056, 0.8473, 0.5756], ["N", 0.5019, 0.3371, 0.5764], ["N", 0.6702, 0.6706, 0.575], ["N", 0.8325, 0.0019, 0.5758], ["N", 0.6686, 0.172, 0.576], ["N", 0.8363, 0.5028, 0.5748], ["N", 0.0029, 0.8421, 0.5745], ["N", 0.0019, 0.3379, 0.5764], ["Ga", 0.1661, 0.668, 0.535], ["Ga", 0.3349, 0.0016, 0.5361], ["Ga", 0.1676, 0.1684, 0.5371], ["Ga", 0.3319, 0.4995, 0.5346], ["Ga", 0.5014, 0.8362, 0.5348], ["Ga", 0.4997, 0.333, 0.5352], ["Ga", 0.6678, 0.6675, 0.5346], ["Ga", 0.8336, 0.0004, 0.5351], ["Ga", 0.667, 0.1666, 0.5353], ["Ga", 0.8339, 0.5002, 0.5345], ["Ga", 0.0003, 0.8345, 0.5346], ["Ga", 0.0007, 0.3336, 0.5357], ["N", 0.0, 0.5, 0.5216], ["N", 0.1667, 0.8333, 0.5216], ["N", 0.0, 0.0, 0.5216], ["N", 0.1667, 0.3333, 0.5216], ["N", 0.3333, 0.6667, 0.5216], ["N", 0.3333, 0.1667, 0.5216], ["N", 0.5, 0.5, 0.5216], ["N", 0.6667, 0.8333, 0.5216], ["N", 0.5, 0.0, 0.5216], ["N", 0.6667, 0.3333, 0.5216], ["N", 0.8333, 0.6667, 0.5216], ["N", 0.8333, 0.1667, 0.5216], ["Ga", 0.0, 0.5, 0.4805], ["Ga", 0.1667, 0.8333, 0.4805], ["Ga", 0.0, 0.0, 0.4805], ["Ga", 0.1667, 0.3333, 0.4805], ["Ga", 0.3333, 0.6667, 0.4805], ["Ga", 0.3333, 0.1667, 0.4805], ["Ga", 0.5, 0.5, 0.4805], ["Ga", 0.6667, 0.8333, 0.4805], ["Ga", 0.5, 0.0, 0.4805], ["Ga", 0.6667, 0.3333, 0.4805], ["Ga", 0.8333, 0.6667, 0.4805], ["Ga", 0.8333, 0.1667, 0.4805], ["N", 0.1667, 0.6667, 0.467], ["N", 0.3333, 1.0, 0.467], ["N", 0.1667, 0.1667, 0.467], ["N", 0.3333, 0.5, 0.467], ["N", 0.5, 0.8333, 0.467], ["N", 0.5, 0.3333, 0.467], ["N", 0.6667, 0.6667, 0.467], ["N", 0.8333, 1.0, 0.467], ["N", 0.6667, 0.1667, 0.467], ["N", 0.8333, 0.5, 0.467], ["N", 0.0, 0.8333, 0.467], ["N", 1.0, 0.3333, 0.467], ["Ga", 0.1667, 0.6667, 0.4259], ["Ga", 0.3333, 1.0, 0.4259], ["Ga", 0.1667, 0.1667, 0.4259], ["Ga", 0.3333, 0.5, 0.4259], ["Ga", 0.5, 0.8333, 0.4259], ["Ga", 0.5, 0.3333, 0.4259], ["Ga", 0.6667, 0.6667, 0.4259], ["Ga", 0.8333, 1.0, 0.4259], ["Ga", 0.6667, 0.1667, 0.4259], ["Ga", 0.8333, 0.5, 0.4259], ["Ga", 0.0, 0.8333, 0.4259], ["Ga", 1.0, 0.3333, 0.4259], ["N", 0.0, 0.5, 0.4124], ["N", 0.1667, 0.8333, 0.4124], ["N", 0.0, 0.0, 0.4124], ["N", 0.1667, 0.3333, 0.4124], ["N", 0.3333, 0.6667, 0.4124], ["N", 0.3333, 0.1667, 0.4124], ["N", 0.5, 0.5, 0.4124], ["N", 0.6667, 0.8333, 0.4124], ["N", 0.5, 0.0, 0.4124], ["N", 0.6667, 0.3333, 0.4124], ["N", 0.8333, 0.6667, 0.4124], ["N", 0.8333, 0.1667, 0.4124], ["Ga", 0.0, 0.5, 0.3713], ["Ga", 0.1667, 0.8333, 0.3713], ["Ga", 0.0, 0.0, 0.3713], ["Ga", 0.1667, 0.3333, 0.3713], ["Ga", 0.3333, 0.6667, 0.3713], ["Ga", 0.3333, 0.1667, 0.3713], ["Ga", 0.5, 0.5, 0.3713], ["Ga", 0.6667, 0.8333, 0.3713], ["Ga", 0.5, 0.0, 0.3713], ["Ga", 0.6667, 0.3333, 0.3713], ["Ga", 0.8333, 0.6667, 0.3713], ["Ga", 0.8333, 0.1667, 0.3713], ["N", 0.1667, 0.6667, 0.3578], ["N", 0.3333, 1.0, 0.3578], ["N", 0.1667, 0.1667, 0.3578], ["N", 0.3333, 0.5, 0.3578], ["N", 0.5, 0.8333, 0.3578], ["N", 0.5, 0.3333, 0.3578], ["N", 0.6667, 0.6667, 0.3578], ["N", 0.8333, 1.0, 0.3578], ["N", 0.6667, 0.1667, 0.3578], ["N", 0.8333, 0.5, 0.3578], ["N", 0.0, 0.8333, 0.3578], ["N", 1.0, 0.3333, 0.3578], ["H", 0.3333, 1.0, 0.3364], ["H", 0.1667, 0.1667, 0.3364], ["H", 0.3333, 0.5, 0.3364], ["H", 0.5, 0.8333, 0.3364], ["H", 0.6667, 0.6667, 0.3364], ["H", 0.6667, 0.1667, 0.3364], ["H", 0.8333, 0.5, 0.3364], ["H", 0.0, 0.8333, 0.3364], ["H", 1.0, 0.3333, 0.3364], ["Ga", 0.9911, 0.4872, 0.0003], ["Ga", 0.1662, 0.8375, 0.002], ["Ga", 0.9951, 0.9926, 0.0031], ["Ga", 0.1639, 0.3258, 0.0009], ["Ga", 0.3325, 0.6626, 0.0023], ["Ga", 0.3324, 0.1639, 0.0029], ["Ga", 0.4983, 0.4955, 0.0019], ["Ga", 0.6628, 0.8217, 0.9943], ["Ga", 0.5008, 0.9974, 0.0002], ["Ga", 0.6649, 0.3262, 0.9994], ["Ga", 0.8413, 0.6604, 0.9993], ["Ga", 0.8219, 0.1491, 0.996], ["N", 0.1618, 0.6626, 0.0118], ["N", 0.3343, 0.9988, 0.0147], ["N", 0.1636, 0.1612, 0.0144], ["N", 0.3299, 0.4942, 0.0143], ["N", 0.502, 0.8282, 0.0127], ["N", 0.5005, 0.332, 0.0143], ["N", 0.67, 0.6613, 0.0113], ["N", 0.8246, 0.9859, 0.0129], ["N", 0.6659, 0.1615, 0.0139], ["N", 0.8309, 0.4928, 0.0139], ["N", 0.9987, 0.8286, 0.0153], ["N", 0.996, 0.3233, 0.0123], ["Ga", 0.1654, 0.6659, 0.0543], ["Ga", 0.3344, 0.0001, 0.0553], ["Ga", 0.1662, 0.1662, 0.0553], ["Ga", 0.3327, 0.4989, 0.0552], ["Ga", 0.5023, 0.834, 0.054], ["Ga", 0.5014, 0.3338, 0.055], ["Ga", 0.6683, 0.6679, 0.0535], ["Ga", 0.8305, 0.9981, 0.0537], ["Ga", 0.6673, 0.1663, 0.0542], ["Ga", 0.8324, 0.499, 0.0546], ["Ga", 0.9994, 0.8325, 0.0555], ["Ga", 0.9984, 0.3308, 0.0538], ["N", 0.0, 0.5, 0.068], ["N", 0.1667, 0.8333, 0.068], ["N", 0.0, 0.0, 0.068], ["N", 0.1667, 0.3333, 0.068], ["N", 0.3333, 0.6667, 0.068], ["N", 0.3333, 0.1667, 0.068], ["N", 0.5, 0.5, 0.068], ["N", 0.6667, 0.8333, 0.068], ["N", 0.5, 0.0, 0.068], ["N", 0.6667, 0.3333, 0.068], ["N", 0.8333, 0.6667, 0.068], ["N", 0.8333, 0.1667, 0.068], ["Ga", 0.0, 0.5, 0.1092], ["Ga", 0.1667, 0.8333, 0.1092], ["Ga", 0.0, 0.0, 0.1092], ["Ga", 0.1667, 0.3333, 0.1092], ["Ga", 0.3333, 0.6667, 0.1092], ["Ga", 0.3333, 0.1667, 0.1092], ["Ga", 0.5, 0.5, 0.1092], ["Ga", 0.6667, 0.8333, 0.1092], ["Ga", 0.5, 0.0, 0.1092], ["Ga", 0.6667, 0.3333, 0.1092], ["Ga", 0.8333, 0.6667, 0.1092], ["Ga", 0.8333, 0.1667, 0.1092], ["N", 0.1667, 0.6667, 0.1226], ["N", 0.3333, 1.0, 0.1226], ["N", 0.1667, 0.1667, 0.1226], ["N", 0.3333, 0.5, 0.1226], ["N", 0.5, 0.8333, 0.1226], ["N", 0.5, 0.3333, 0.1226], ["N", 0.6667, 0.6667, 0.1226], ["N", 0.8333, 1.0, 0.1226], ["N", 0.6667, 0.1667, 0.1226], ["N", 0.8333, 0.5, 0.1226], ["N", 0.0, 0.8333, 0.1226], ["N", 1.0, 0.3333, 0.1226], ["Ga", 0.1667, 0.6667, 0.1637], ["Ga", 0.3333, 1.0, 0.1637], ["Ga", 0.1667, 0.1667, 0.1637], ["Ga", 0.3333, 0.5, 0.1637], ["Ga", 0.5, 0.8333, 0.1637], ["Ga", 0.5, 0.3333, 0.1637], ["Ga", 0.6667, 0.6667, 0.1637], ["Ga", 0.8333, 1.0, 0.1637], ["Ga", 0.6667, 0.1667, 0.1637], ["Ga", 0.8333, 0.5, 0.1637], ["Ga", 0.0, 0.8333, 0.1637], ["Ga", 1.0, 0.3333, 0.1637], ["N", 0.0, 0.5, 0.1772], ["N", 0.1667, 0.8333, 0.1772], ["N", 0.0, 0.0, 0.1772], ["N", 0.1667, 0.3333, 0.1772], ["N", 0.3333, 0.6667, 0.1772], ["N", 0.3333, 0.1667, 0.1772], ["N", 0.5, 0.5, 0.1772], ["N", 0.6667, 0.8333, 0.1772], ["N", 0.5, 0.0, 0.1772], ["N", 0.6667, 0.3333, 0.1772], ["N", 0.8333, 0.6667, 0.1772], ["N", 0.8333, 0.1667, 0.1772], ["Ga", 0.0, 0.5, 0.2183], ["Ga", 0.1667, 0.8333, 0.2183], ["Ga", 0.0, 0.0, 0.2183], ["Ga", 0.1667, 0.3333, 0.2183], ["Ga", 0.3333, 0.6667, 0.2183], ["Ga", 0.3333, 0.1667, 0.2183], ["Ga", 0.5, 0.5, 0.2183], ["Ga", 0.6667, 0.8333, 0.2183], ["Ga", 0.5, 0.0, 0.2183], ["Ga", 0.6667, 0.3333, 0.2183], ["Ga", 0.8333, 0.6667, 0.2183], ["Ga", 0.8333, 0.1667, 0.2183], ["N", 0.1667, 0.6667, 0.2318], ["N", 0.3333, 1.0, 0.2318], ["N", 0.1667, 0.1667, 0.2318], ["N", 0.3333, 0.5, 0.2318], ["N", 0.5, 0.8333, 0.2318], ["N", 0.5, 0.3333, 0.2318], ["N", 0.6667, 0.6667, 0.2318], ["N", 0.8333, 1.0, 0.2318], ["N", 0.6667, 0.1667, 0.2318], ["N", 0.8333, 0.5, 0.2318], ["N", 0.0, 0.8333, 0.2318], ["N", 1.0, 0.3333, 0.2318], ["H", 0.3333, 1.0, 0.2532], ["H", 0.1667, 0.1667, 0.2532], ["H", 0.3333, 0.5, 0.2532], ["H", 0.5, 0.8333, 0.2532], ["H", 0.6667, 0.6667, 0.2532], ["H", 0.6667, 0.1667, 0.2532], ["H", 0.8333, 0.5, 0.2532], ["H", 0.0, 0.8333, 0.2532], ["H", 1.0, 0.3333, 0.2532], ["Mg", 0.7868, 0.2682, 0.9401], ["N", 0.9699, 0.0934, 0.8989], ["O", 0.3326, 0.6515, 0.9626], ["O", 0.6277, 0.8052, 0.6271], ["Si", 0.2567, 0.4603, 0.7873], ["Mg", 0.4043, 0.8675, 0.66], ["O", 0.1436, 0.3795, 0.9055], ["N", 0.7966, 0.9824, 0.8211], ["Mg", 0.0102, 0.6949, 0.8915], ["O", 0.9621, 0.4551, 0.9603], ["Mg", 0.8244, 0.7787, 0.827], ["O", 0.2836, 0.8289, 0.7676], ["Mg", 0.4922, 0.1641, 0.9447], ["O", 0.3175, 0.3913, 0.8659], ["O", 0.9445, 0.1297, 0.673], ["O", 0.598, 0.3386, 0.8619], ["Si", 0.9336, 0.0167, 0.7994], ["O", 0.5347, 0.6706, 0.7227], ["O", 0.0388, 0.0911, 0.7168], ["N", 0.9687, 0.841, 0.9155], ["Mg", 0.1309, 0.1157, 0.7519], ["Si", 0.3287, 0.3202, 0.9487], ["Mg", 0.3576, 0.4836, 0.7095], ["Mg", 0.1541, 0.4955, 0.9386], ["Si", 0.5642, 0.7525, 0.6911], ["O", 0.2113, 0.3247, 0.6874], ["Si", 0.0302, 0.3012, 0.7708], ["N", 0.1841, 0.0257, 0.8802], ["O", 0.5979, 0.1638, 0.9113], ["O", 0.3545, 0.4352, 0.8082], ["O", 0.6595, 0.3141, 0.9617], ["O", 0.4226, 0.8832, 0.913], ["O", 0.8535, 0.4635, 0.8478], ["N", 0.1198, 0.9113, 0.7425], ["O", 0.4859, 0.5208, 0.6245], ["Si", 0.8196, 0.7298, 0.6925], ["O", 0.9728, 0.3814, 0.7522], ["O", 0.4746, 0.9867, 0.9623], ["Mg", 0.7648, 0.7028, 0.9317], ["O", 0.2986, 0.9557, 0.6745], ["Si", 0.2779, 0.9686, 0.7599], ["O", 0.1746, 0.8853, 0.9629], ["N", 0.3482, 0.6876, 0.6263], ["N", 0.0897, 0.3847, 0.8025], ["N", 0.6655, 0.8724, 0.7595], ["Si", 0.9972, 0.2555, 0.8902], ["Mg", 0.8046, 0.9972, 0.8653], ["N", 0.6231, 0.766, 0.9528], ["N", 0.9298, 0.8688, 0.7884], ["Si", 0.6558, 0.7228, 0.7477], ["Si", 0.0954, 0.1645, 0.6868], ["Si", 0.22, 0.072, 0.8162], ["O", 0.3543, 0.1963, 0.8313], ["O", 0.2146, 0.5335, 0.7189], ["N", 0.8039, 0.1132, 0.958], ["O", 0.6958, 0.5797, 0.831], ["O", 0.7033, 0.1209, 0.7806], ["Si", 0.4859, 0.6592, 0.6378], ["O", 0.8415, 0.5243, 0.914], ["Si", 0.551, 0.2102, 0.6444], ["Si", 0.2567, 0.0392, 0.6524], ["N", 0.63, 0.5789, 0.7662], ["Mg", 0.3698, 0.2309, 0.8739], ["N", 0.9745, 0.8003, 0.6762], ["N", 0.938, 0.1186, 0.7709], ["O", 0.1591, 0.0881, 0.6675], ["Si", 0.7569, 0.5601, 0.7493], ["O", 0.7749, 0.1213, 0.7278], ["Si", 0.4576, 0.6339, 0.9452], ["Mg", 0.9666, 0.1071, 0.9417], ["Mg", 0.8461, 0.3259, 0.7206], ["O", 0.1825, 0.7687, 0.8706], ["O", 0.081, 0.6581, 0.7153], ["Mg", 0.2864, 0.7081, 0.8945], ["O", 0.1955, 0.6252, 0.6688], ["N", 0.7404, 0.8248, 0.6848], ["O", 0.6303, 0.3448, 0.8068], ["Mg", 0.3552, 0.3849, 0.6564], ["Si", 0.0165, 0.9688, 0.8886], ["N", 0.3835, 0.5898, 0.9129], ["Si", 0.9642, 0.8027, 0.759], ["Si", 0.9573, 0.5789, 0.9401], ["N", 0.1788, 0.3908, 0.6331], ["O", 0.8287, 0.148, 0.6274], ["O", 0.6064, 0.271, 0.6772], ["O", 0.4285, 0.0896, 0.7495], ["Si", 0.313, 0.425, 0.8982], ["O", 0.152, 0.9094, 0.6292], ["N", 0.7015, 0.401, 0.7317], ["O", 0.0897, 0.1087, 0.8174], ["Si", 0.9738, 0.8216, 0.6412], ["Mg", 0.7521, 0.35, 0.8862], ["Mg", 0.6282, 0.9569, 0.937], ["O", 0.8846, 0.2949, 0.9031], ["O", 0.4681, 0.3859, 0.6997], ["Si", 0.5244, 0.0161, 0.8915], ["Mg", 0.9728, 0.2912, 0.651], ["Mg", 0.135, 0.8464, 0.7021], ["O", 0.3502, 0.201, 0.9644], ["O", 0.9959, 0.9731, 0.964], ["Mg", 0.542, 0.4771, 0.8016], ["N", 0.4263, 0.0274, 0.8663], ["O", 0.6524, 0.9825, 0.8887], ["Mg", 0.1854, 0.3143, 0.8345], ["Mg", 0.5257, 0.1621, 0.8343], ["O", 0.18, 0.3132, 0.9604], ["O", 0.9619, 0.4141, 0.686], ["N", 0.8797, 0.6688, 0.6258], ["O", 0.7229, 0.1771, 0.8341], ["Si", 0.7028, 0.4385, 0.8364], ["N", 0.904, 0.6815, 0.9606], ["Si", 0.1905, 0.5493, 0.6386], ["O", 0.3194, 0.614, 0.7749], ["N", 0.3577, 0.318, 0.9152], ["O", 0.1947, 0.9263, 0.8293], ["Mg", 0.8476, 0.5124, 0.6505], ["O", 0.5243, 0.0536, 0.6334], ["N", 0.4577, 0.6123, 0.6714], ["O", 0.7382, 0.5513, 0.6845], ["N", 0.8163, 0.7299, 0.731], ["O", 0.6809, 0.3402, 0.6275], ["O", 0.0274, 0.5121, 0.6281], ["N", 0.3856, 0.189, 0.6356], ["O", 0.2466, 0.0712, 0.7827], ["Mg", 0.7973, 0.9713, 0.6467], ["Mg", 0.4498, 0.8178, 0.7795], ["O", 0.5338, 0.879, 0.6877], ["Si", 0.0239, 0.8539, 0.9492], ["O", 0.9126, 0.6324, 0.7656], ["Mg", 0.8364, 0.0142, 0.7053], ["Mg", 0.1694, 0.6299, 0.751], ["Mg", 0.9245, 0.3459, 0.8303], ["Si", 0.111, 0.5504, 0.6978], ["Si", 0.2487, 0.9352, 0.8626], ["Si", 0.7625, 0.0474, 0.7579], ["Si", 0.6163, 0.3968, 0.6995], ["Mg", 0.2989, 0.8257, 0.9454], ["O", 0.8956, 0.8735, 0.8644], ["O", 0.1948, 0.3341, 0.761], ["O", 0.9401, 0.9415, 0.6276], ["N", 0.1197, 0.6568, 0.9256], ["O", 0.0122, 0.2777, 0.8568], ["O", 0.4495, 0.4853, 0.9615], ["Mg", 0.6017, 0.2342, 0.7646], ["O", 0.5199, 0.9352, 0.8131], ["Si", 0.6835, 0.0437, 0.8137]]}, "definitions": "The barrier for holes is the channel's valence edge less the insulator's, and that for electrons is the insulator's conduction edge less the channel's. By our own rule, the glass's valence edge passes over one filled level for every 20 anions, which in oxides usually puts it 0.2 to 0.7 eV under the highest, and with nitrogen can put it further. Its conduction edge passes over up to as many empty levels that are spread over fewer than ten atoms.", "run_times": ["r²SCAN and HSE06 on the channel's crystal (4 atoms): 11 s on 16 vCPUs (Intel Xeon).", "melt, quench and vibrations of the glass with PET-MAD, 6 runs (129 atoms): 1,989 to 4,084 s each on 4 vCPUs (AMD EPYC).", "r²SCAN relaxation of the glass in the DFT code, 6 runs (129 atoms): 101 to 520 s each on 16 vCPUs (AMD EPYC, Intel Xeon).", "levels of the glass in the DFT code, once with HSE06 and twice with dielectric-dependent PBE0, 6 runs (129 atoms): 189 to 385 s each on 16 vCPUs (AMD EPYC, Intel Xeon).", "melt and quench of the insulator on the channel with PET-MAD, 10 runs (314 atoms): 998 to 2,123 s each on 16 vCPUs (AMD EPYC, Intel Xeon).", "r²SCAN relaxation of the stack in the DFT code, 10 runs (404 atoms): 343 to 2,618 s each on 16 vCPUs (AMD EPYC, Intel Xeon)."]}